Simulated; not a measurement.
{"formula": "KNaMgTe2", "space_group": "I-4m2", "property": "effective masses", "method": {"name": "r²SCAN+rVV10 without spin–orbit coupling or phonons, as the bare bands' conductivity masses, averaged over each edge's carriers at 300 K", "program": "The DFT code and BoltzTraP2 26.3.1", "known_error": "In our tests against HSE06 with spin–orbit coupling, r²SCAN's mean masses were 8% off for the electrons of 12 semiconductors and 13% off for the holes of nine, which were mostly too light."}, "notes": ["A carrier's mass is the harmonic mean over directions.", "The distance to the next band is the least at one k-point, among the states within 0.1 eV of the edge.", "Spin–orbit coupling on its heavy atoms can change the masses markedly.", "Coordinates of k are in the reciprocal axes of the conventional cell.", "The remaining notes are on the crystal's structure and ground state.", "The gap in r²SCAN+rVV10 is typically 20 to 30% too narrow, by our tests.", "With spin–orbit coupling a gap in r²SCAN+rVV10 is usually too narrow, so it needn't be nearer the real one than the gap without."], "values": {"electron_mass_mₑ": 0.24, "electron_masses_by_direction_mₑ": {"in the ab plane": 0.23, "along c": 0.26}, "electron_density_of_states_mass_mₑ": 0.23, "effective_density_of_conduction_states_at_300_K_per_cm3": 2.8e+18, "conduction_bottom_at": "Γ", "distance_to_the_next_conduction_band_eV": 0.77, "hole_mass_mₑ": 0.79, "hole_masses_by_direction_mₑ": {"in the ab plane": 1.7, "along c": 0.38}, "hole_density_of_states_mass_mₑ": 2.4, "effective_density_of_valence_states_at_300_K_per_cm3": 9.4e+19, "valence_top_at": "near k = (0.17, 0.17, 0)", "distance_to_the_next_valence_band_eV": 0.23}, "structure": {"cell": {"a": 4.686, "c": 15.121}, "sites": [["K", "2a", 0, 0, 0], ["Na", "2c", 0, 0.5, 0.25], ["Mg", "2d", 0, 0.5, 0.75], ["Te", "4e", 0, 0, 0.364]], "relaxed_in": "r²SCAN+rVV10", "starting_structure": "a calculated one from the Alexandria database"}, "ground_state": {"method": "r²SCAN+rVV10", "program": "dft", "energy_above_hull_meV_per_atom": 65, "magnetic_order": "none"}, "run_times": {"this_property": ["r²SCAN+rVV10 single point with band energies, 2 runs (5 atoms, 75 k-points): 16 s (bands at 48 k-points) and 22 s (bands at 180 k-points) on 4 vCPUs (Intel Xeon).", "r²SCAN+rVV10 single point with band energies, 4 runs (5 atoms, 75 k-points): from 7 s (bands at 212 k-points) to 11 s (bands at 320 k-points) on 16 vCPUs (Intel Xeon), summing to 35 s.", "BoltzTraP2, band interpolation and Boltzmann transport (5 atoms, 4 bands, 652 irreducible k-points): 22 s on 4 vCPUs (Intel Xeon).", "Together these used 13 vCPU-minutes."]}}